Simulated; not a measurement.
{"formula": "CaMgPt2Ga", "space_group": "I-4m2", "property": "optical response and colour of a metal", "method": {"name": "r²SCAN", "program": "dft", "known_error": "In our tests on 21 metals, its reflectance near 633 nm missed the measured one by 4 percentage points in the median, but by 19 to 28 in copper, TiN and AuAl₂, and in an earlier test by 38 in VN."}, "notes": ["The spectrum is that of independent particles, without local fields or spin–orbit coupling. The free electrons' damping isn't calculated, but taken as 0.1 eV. The transitions between bands are smeared by 0.1 eV, and their lifetimes, which would smooth peaks and dips, are left out.", "A reflectance is a flat surface's at normal incidence, and the colour is that of its mirror reflection in daylight. They and ε are means over polarisations. The film is free-standing and has that mean ε, and the sunlight is AM1.5G. The sphere is far smaller than the wavelength, and a value for a range is a mean over photon energy.", "The lowest plasmon is taken as the first energy at which ε₁ rises through zero with an ε₂ under 2, or under 5 if that zero is sharp. The strongest peak of energy loss can lie far higher. Over 8 eV ε₁ often grazes zero, so the plasmon can be many eV wide, and another zero could have counted. Its energy hasn't been tested against measurement."], "values": {"unscreened_plasma_energy_of_free_electrons_eV": 5.53, "least_unscreened_plasma_energy_over_polarisations_eV": 5.28, "polarisation_of_plasmon_and_onset": "along c", "lowest_plasmon_eV": 11.1, "interband_onset_eV": null, "reflectance_percent": {"450 nm": 48, "550 nm": 55, "633 nm": 57, "650 nm": 58}, "permittivity_at_633_nm": {"ε1": -5.1, "ε2": 12}, "interband_ε2": {"0.5 eV": 51, "0.75 eV": 26, "1 eV": 27, "1.25 eV": 26, "1.5 eV": 16, "2 eV": 12, "3 eV": 9.7, "5 eV": 4.6}, "plasmonic_quality_−ε1/ε2_at_633_nm": 0.44, "colour_CIELAB": {"L*": 79, "a*": 2, "b*": 7, "C*": 7}, "sunlight_absorbed_by_an_opaque_piece_percent": 37, "daylight_through_a_10_nm_film_percent": 37, "width_of_hyperbolic_range_eV": 0.0, "absorption_of_a_small_sphere_in_water_um2_per_um3": {"400 to 700 nm": 23, "700 to 1350 nm": 6.6}, "mean_interband_ε2_from_800_to_2500_nm": 27}, "structure": {"cell": {"a": 4.072, "c": 11.713}, "sites": [["Ca", "2a", 0, 0, 0], ["Mg", "2c", 0, 0.5, 0.25], ["Pt", "4e", 0, 0, 0.3876], ["Ga", "2d", 0, 0.5, 0.75]], "relaxed_in": "r²SCAN", "starting_structure": "a calculated one from the Alexandria database"}, "ground_state": {"method": "r²SCAN", "program": "dft", "energy_above_hull_meV_per_atom": 50, "magnetic_order": "none"}, "notes_on_the_results": {"notes": ["The free electrons' plasma energy is 5.53 eV (5.3 across c and 6.0 along c). The plasmon is given for light polarised along c, where the crystal conducts best. That polarisation's ε₁ first rises through zero at 6.89 eV, but with an ε₂ of 2.1 that is too damped to count as a plasmon. With such a loss a zero counts only if its width is under a fifth of its energy, and this one's width is 1.43 eV. The lowest zero that is sharp, or has little loss, is the plasmon at 11.10 eV.", "For light polarised along c, the ε₂ of the transitions between bands is already over 1 at 0.3 eV, the lowest energy that is looked at, so no onset is given. A clear window, in which it stays under 1 just above the plasmon, is looked for only where the plasmon lies under 5 eV.", "At 633 nm, by axis, ε is −0.25 + 13i across c and −15 + 9.4i along c. Depending on the polarisation, it reflects 47% across c and 77% along c, a contrast of 31 points by the unrounded values.", "The absorption of a small sphere of it in water has no strong, clear peak between 0.5 and 5 eV, but rises to 103 μm² per μm³ by 5 eV. The sphere's plasmon needs ε₁ near −3.5 and a small ε₂.", "From 6.89 eV to 7.80 eV, ε₁ is negative for one polarisation and positive for another. But to count as hyperbolic it has to be larger in size than ε₂ in both, and no such range is 0.05 eV wide. Within that stretch it comes nearest at 7.48 eV, where ε is −0.52 + 3.4i across c and 0.66 + 2.7i along c."]}, "run_times": {"this_property": ["r²SCAN single point with independent-particle optics (5 atoms, 800 k-points, 400-point k-mesh for the optics, 81 bands, k·p interpolation between the k-points): 57 s on 4 vCPUs (Intel Xeon)."]}}